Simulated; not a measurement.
{"formula": "Ag2NiNpO6", "space_group": "R-3", "property": "relaxed structure and formation energy", "method": {"name": "r²SCAN+U (U = 2.4 eV on Ni and 1 eV on Np)", "program": "dft", "known_error": "On 18 oxides and halides of Np and Pu in our tests, each left out of the fit of its elements' energies, it missed measured formation enthalpies by 0.04 eV per atom on average, but, partly against estimated enthalpies, it put some halides 0.05 to 0.27 too low."}, "notes": ["A learned potential took the relaxation's first steps, and DFT finished it. No distortion of lower symmetry was looked for, except any that an order of spins or orbitals brings, so the crystal may be unstable against one.", "The values with spin–orbit coupling rest on a further run, with no atom moved and the spins started along c. All the others leave it out.", "The hull is built from a list of measured and predicted phases of these elements, in the same method. Most of those were relaxed by a learned potential and then loosely by DFT, which in a few left the potential's cell as it was.", "The energies of the metals with a U, and of O₂, F₂ and Cl₂, each have a shift that is fitted to measured formation enthalpies.", "The states at the Fermi level are averaged over about 0.1 eV.", "Through its 9 O, Ag shares faces with 1 Ni and 1 Np, edges with 6 Ag, 3 Ni and 3 Np, and corners with 6 Ag. Through its 6 O, Ni shares faces with 2 Ag, edges with 6 Ag, and corners with 6 Np. Through its 6 O, Np shares faces with 2 Ag, edges with 6 Ag, and corners with 6 Ni.", "The formation energy is relative to fcc Ag, Ni's fitted energy, Np's fitted energy and O₂'s fitted energy.", "Our list of phases has no other structure of this formula, so none was compared.", "The moments on neptunium are the spins alone, without the orbital moment, which opposes the spin and is usually as large or larger. The real moments on neptunium, and their order, may be quite different, or they may vanish.", "Neptunium has no stable isotope, so this crystal is radioactive.", "The formation energy isn't corrected for spin–orbit coupling.", "r²SCAN+U can choose the wrong magnetic order, or give one to a crystal that really has none."], "caution": "Some of these results are doubtful; see the notes after them.", "structure": {"cell": {"a": 5.504, "c": 13.892}, "sites": [["Ag", "6c", 0, 0, 0.2509], ["Ni", "3a", 0, 0, 0], ["Np", "3b", 0, 0, 0.5], ["O", "18f", 0.0026, 0.4101, 0.2505]], "relaxed_in": "r²SCAN+U (U = 2.4 eV on Ni and 1 eV on Np)", "before_relaxation": {"source": "a calculated one from the Alexandria database", "space_group": "R-3", "cell": {"a": 5.562, "c": 14.142}, "sites": [["Ag", "6c", 0, 0, 0.252], ["Ni", "3a", 0, 0, 0], ["Np", "3b", 0, 0, 0.5], ["O", "18f", 0.0052, 0.4096, 0.2499]]}}, "values": {"formation_energy_eV_per_atom": -1.365, "energy_above_hull_meV_per_atom": 130, "band_gap_eV": 0.0, "states_at_fermi_level_per_eV_per_atom": 0.45, "unenhanced_sommerfeld_coefficient_mJ_per_K2_per_mol_of_atoms": 1.05, "density_g_per_cm3": 8.3, "volume_Å3_per_atom": 12.15, "magnetic_order": "ferromagnetic", "kind_of_order_is_decided_in_this_method": true, "net_moment_μB_per_formula_unit": 1.0, "band_gap_with_spin_orbit_eV": 0.0, "states_at_fermi_level_with_spin_orbit_per_eV_per_atom": 0.44, "dimensions_of_bonding": 3, "is_polar": false, "nearest_neighbours_Å": {"Np–O": 2.02, "Ni–O": 2.04, "Ag–O": 2.25}, "neighbours": {"Ag": "9 O (3 at 2.25, 3 at 2.83 and 3 at 2.88 Å) [3 more O at 3.25 Å]", "Ni": "6 O at 2.04 Å [NiO₆ octahedron]", "Np": "6 O at 2.02 Å [NpO₆ octahedron]", "O": "1 Np at 2.02 Å, 1 Ni at 2.04 Å and 3 Ag (1 at 2.25, 1 at 2.83 and 1 at 2.88 Å)"}, "shortest_distances_of_other_pairs_Å": {"Ag–Ni": 3.38, "Ag–Np": 3.39, "Ag–Ag": 3.92, "Ni–Np": 3.93}, "lowest_mixture_of_other_formulas": [{"formula": "NiNp3O10", "space_group": "P-1", "share_of_atoms": 0.467, "formation_energy_eV_per_atom": -2.636, "structure_is_by_analogy": true}, {"formula": "AgO", "space_group": "P2_1/c", "share_of_atoms": 0.267, "formation_energy_eV_per_atom": -0.23, "structure_is_from": "the Materials Project"}, {"formula": "AgNiO2", "space_group": "P6_3/mmc", "share_of_atoms": 0.267, "formation_energy_eV_per_atom": -0.76, "structure_is_from": "the Materials Project"}], "energy_above_that_mixture_meV_per_atom": 130}, "notes_on_the_results": {"notes": ["Occupations of the d and f shells' natural orbitals, out of 1 for each spin, with U = 2.4 eV on Ni and 1 eV on Np: Ni, majority 0.99 × 3, 0.96 × 2 and minority 0.99 × 3, 0.16 × 2; Np, majority 0.41 × 2, 0.38, 0.27 × 3, 0.03 and minority 0.33 × 3, 0.21 × 2, 0.18, 0.02. These 5f orbitals are found without spin–orbit coupling, which would mix them, so the real states are combinations of them.", "The electrons with a U may settle in several states, and this is the lowest that a search found in this cell.", "The crystal comes out as a metal with its U, which suits insulators: a U favours moments, and an order of charges or orbitals that would open a gap can be missed."]}, "run_times": {"relaxation_and_ground_state": ["The learned potential PET-OMat, first guess at the structure, which DFT may not use (10 atoms): 6 s on 4 vCPUs (AMD EPYC).", "r²SCAN+U single point, 19 runs (10 atoms): from 10 s (50 k-points, spin-polarised, light settings) to 64 s (98 k-points, spin-polarised) on 4 vCPUs (Intel Xeon), summing to 11 min.", "r²SCAN+U single point, 12 runs (spin-polarised): from 12 s (20 atoms, 81 k-points, light settings) to 6.5 min (20 atoms, 512 k-points) on 16 vCPUs, summing to 16 min.", "r²SCAN+U single point (40 atoms, 256 k-points, spin-polarised): 13 min on 32 vCPUs (Intel Xeon).", "r²SCAN+U search for the lowest filling of the orbitals, 2 runs (10 atoms, 3×3×3 k-mesh, spin-polarised, light settings): 13 s to 2.0 min each on 4 vCPUs (Intel Xeon).", "r²SCAN+U relaxation, 3 runs (spin-polarised): from 87 s (10 atoms, 7×7×7 k-mesh, 6 steps) to 14 min (20 atoms, 150 k-points, 12 steps) on 16 vCPUs, summing to 22 min.", "r²SCAN+U single point with band energies, 2 runs (10 atoms, 1,024 k-points, spin-polarised): 67 s (bands at 49 k-points) and 85 s (bands at 294 k-points) on 16 vCPUs (Intel Xeon).", "r²SCAN+U single point with density of states (10 atoms, 196 k-points, 1,568-point k-mesh for the density of states, spin-polarised): 33 s on 16 vCPUs (Intel Xeon).", "r²SCAN+U+SOC single point with density of states (10 atoms, 196 k-points, 1,568-point k-mesh for the density of states): 2.2 min on 16 vCPUs (Intel Xeon).", "Together these used 20 vCPU-hours."]}}